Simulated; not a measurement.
{"formula": "CuSbTe2", "space_group": "Pnma", "property": "phonon spectrum", "method": {"name": "harmonic phonons by finite displacements in r²SCAN+rVV10", "program": "The DFT code for the forces and phonopy 4.13 for the interpolation, with our own scripts for the force constants and sums", "known_error": "In our tests of r²SCAN on insulators without moments, the highest optical frequency at Γ, without any longitudinal shift, was typically 1.3% from the measured one (91 crystals) and the entropy at 298 K 1.2% (62), with nine in ten within about 6 and 4%, but one soft polar mode was 30% too low."}, "notes": ["The force constants are from frozen waves at 8 distinct wavevectors, on a superlattice that is at least 8 Å across.", "The LO–TO splitting is from Born charges and ε∞ found by perturbation theory with r²SCAN.", "The sums over the modes are given whether or not the crystal survives to each temperature, and leave out anharmonicity and thermal expansion.", "An instability between the calculated wavevectors could be missed, as could a weak one to a uniform strain.", "The Debye temperature is that of a Debye spectrum with the same mean frequency, and can lie far from the usual one, which rests on the sound waves.", "The dispersion's lines are in the reciprocal axes of the conventional cell, and run from Γ up to the wave that doubles the primitive cell. A point with * is interpolated, which is least sure for the lowest branches, and can make a real mode imaginary. At ζ = 0 the longitudinal modes have their shift for that direction. On a superlattice under 10 Å across, a low mode with * can be off by half or more, as one was in our test of HfVGe. Here the interpolation may well make the lowest modes too soft.", "A negative frequency is an imaginary one.", "Wavevectors q are in the reciprocal axes of the conventional cell.", "The values leave out spin–orbit coupling.", "The remaining notes are on the crystal's structure and ground state.", "r²SCAN+rVV10 puts Cu's and Ag's filled d levels too high, so such a compound's gap is typically 0.6 to 1.1 eV too narrow, and can close."], "caution": "Some of these results are doubtful; see the notes after them.", "values": {"has_imaginary_modes": false, "highest_frequency_cm-1": 183, "optical_frequencies_at_gamma_cm-1": [20, 24, 26, 32, 34, 41, 45, 47, 47, 47, 53, 54, 62, 72, 76, 81, 85, 86, 88, 105, 109, 111, 117, 120, 122, 132, 134, 139, 141, 160, 165, 167, 167, 169, 169, 170, 170, 175, 175, 176, 177, 180, 180, 180, 183], "frequencies_at_zone_boundary_cm-1": {"q = (0, 0, 1/2)": [16, 16, 18, 18, 25, 25, 32, 32, 44, 44, 46, 46, 50, 50, 54, 54, 74, 74, 80, 80, 94, 94, 109, 109, 115, 115, 120, 120, 132, 132, 140, 140, 163, 163, 168, 168, 170, 170, 170, 170, 175, 175, 176, 176, 180, 180, 182, 182], "q = (1/2, 0, 0)": [29, 29, 31, 31, 34, 34, 44, 44, 46, 46, 49, 49, 52, 52, 55, 55, 76, 76, 81, 81, 94, 94, 99, 99, 111, 111, 119, 119, 135, 135, 140, 140, 164, 164, 167, 167, 172, 172, 172, 172, 174, 174, 175, 175, 179, 179, 180, 180], "q = (1/2, 0, 1/2)": [30, 30, 30, 30, 39, 39, 45, 45, 47, 47, 48, 48, 50, 50, 55, 55, 74, 74, 80, 80, 97, 97, 100, 100, 115, 115, 116, 116, 136, 136, 137, 137, 165, 165, 167, 167, 172, 172, 172, 172, 175, 175, 175, 175, 178, 178, 180, 180], "q = (0, 1/2, 1/2)": [39, 39, 42, 42, 46, 46, 53, 53, 55, 55, 63, 63, 65, 65, 71, 71, 72, 72, 81, 81, 101, 101, 117, 117, 121, 121, 126, 126, 142, 142, 144, 144, 150, 150, 151, 151, 159, 159, 168, 168, 174, 174, 174, 174, 180, 180, 182, 182], "q = (0, 1/2, 0)": [40, 40, 42, 42, 48, 48, 48, 48, 57, 57, 64, 64, 65, 65, 68, 68, 76, 76, 76, 76, 104, 104, 119, 119, 122, 122, 124, 124, 142, 142, 144, 144, 149, 149, 152, 152, 159, 159, 168, 168, 173, 173, 175, 175, 180, 180, 182, 182], "q = (1/2, 1/2, 0)": [43, 43, 43, 43, 50, 50, 50, 50, 54, 54, 54, 54, 58, 58, 58, 58, 75, 75, 75, 75, 118, 118, 118, 118, 120, 120, 120, 120, 145, 145, 145, 145, 155, 155, 155, 155, 167, 167, 167, 167, 171, 171, 171, 171, 178, 178, 178, 178], "q = (1/2, 1/2, 1/2)": [44, 44, 44, 44, 48, 48, 48, 48, 54, 54, 54, 54, 58, 58, 58, 58, 76, 76, 76, 76, 114, 114, 114, 114, 122, 122, 122, 122, 145, 145, 145, 145, 155, 155, 155, 155, 167, 167, 167, 167, 171, 171, 171, 171, 178, 178, 178, 178]}, "dispersion_cm-1": {"(ζ, 0, 0)": {"ζ = 0": [0, 0, 0, 20, 24, 26, 32, 34, 41, 45, 47, 47, 47, 53, 54, 63, 72, 76, 81, 85, 86, 88, 105, 109, 111, 117, 119, 122, 132, 134, 140, 141, 160, 165, 167, 167, 169, 170, 170, 173, 175, 175, 176, 177, 180, 180, 180, 183], "ζ = 1/4*": [19, 20, 25, 27, 29, 35, 39, 43, 43, 44, 45, 49, 51, 52, 53, 58, 66, 79, 81, 82, 87, 95, 101, 109, 111, 115, 119, 121, 132, 136, 138, 141, 162, 165, 167, 167, 169, 171, 172, 172, 175, 175, 175, 177, 179, 180, 180, 181], "ζ = 1/2": [29, 29, 31, 31, 34, 34, 44, 44, 46, 46, 49, 49, 52, 52, 55, 55, 76, 76, 81, 81, 94, 94, 99, 99, 111, 111, 119, 119, 135, 135, 140, 140, 164, 164, 167, 167, 172, 172, 172, 172, 174, 174, 175, 175, 179, 179, 180, 180]}, "(0, ζ, 0)": {"ζ = 0": [0, 0, 0, 20, 24, 26, 32, 34, 45, 47, 47, 47, 53, 54, 57, 62, 72, 76, 81, 85, 86, 88, 105, 109, 111, 119, 122, 132, 134, 139, 140, 141, 160, 165, 167, 167, 169, 169, 170, 170, 175, 176, 177, 179, 180, 180, 180, 183], "ζ = 1/4*": [-10, 29, 35, 37, 41, 43, 46, 52, 53, 54, 56, 60, 62, 68, 68, 70, 80, 82, 82, 83, 85, 86, 112, 114, 122, 124, 127, 130, 131, 134, 137, 138, 156, 157, 157, 159, 164, 165, 169, 170, 174, 174, 177, 178, 180, 181, 181, 181], "ζ = 1/2": [40, 40, 42, 42, 48, 48, 48, 48, 57, 57, 64, 64, 65, 65, 68, 68, 76, 76, 76, 76, 104, 104, 119, 119, 122, 122, 124, 124, 142, 142, 144, 144, 149, 149, 152, 152, 159, 159, 168, 168, 173, 173, 175, 175, 180, 180, 182, 182]}, "(0, 0, ζ)": {"ζ = 0": [0, 0, 0, 20, 24, 26, 32, 34, 41, 45, 47, 47, 47, 53, 54, 62, 72, 76, 81, 85, 86, 94, 109, 109, 111, 117, 119, 122, 132, 135, 139, 141, 160, 167, 167, 168, 169, 169, 170, 170, 175, 175, 176, 178, 180, 180, 180, 183], "ζ = 1/4*": [9, 9, 16, 19, 24, 26, 26, 39, 41, 42, 46, 47, 49, 52, 52, 60, 73, 75, 79, 83, 90, 95, 109, 109, 112, 118, 118, 122, 132, 134, 139, 141, 161, 165, 168, 168, 169, 170, 170, 170, 175, 175, 176, 177, 180, 180, 181, 182], "ζ = 1/2": [16, 16, 18, 18, 25, 25, 32, 32, 44, 44, 46, 46, 50, 50, 54, 54, 74, 74, 80, 80, 94, 94, 109, 109, 115, 115, 120, 120, 132, 132, 140, 140, 163, 163, 168, 168, 170, 170, 170, 170, 175, 175, 176, 176, 180, 180, 182, 182]}}, "density_of_states": {"bin_width_cm-1": 10, "percent_of_modes": [0, 1, 2, 5, 9, 10, 6, 5, 4, 2, 3, 4, 7, 6, 3, 5, 8, 15, 4]}, "mean_frequency_cm-1": 110, "mean_frequency_by_element_cm-1": {"Cu": 129, "Sb": 94, "Te": 107}, "debye_temperature_of_the_mean_frequency_K": 210, "widest_gap_cm-1": 0, "zero_point_energy_meV_per_atom": 20.4, "vibrational_free_energy_meV_per_atom": {"50 K": 19, "100 K": 11, "200 K": -19, "298 K": -60, "600 K": -230, "1000 K": -516}, "vibrational_entropy_J_per_K_mol_atoms": {"50 K": 8.8, "100 K": 20.2, "200 K": 35.4, "298 K": 45.0, "600 K": 62.2, "1000 K": 74.8}, "isochoric_heat_capacity_J_per_K_mol_atoms": {"50 K": 12.5, "100 K": 19.9, "200 K": 23.4, "298 K": 24.2, "600 K": 24.8, "1000 K": 24.9}, "isochoric_specific_heat_at_298_K_J_per_g_K": 0.22, "mean_on_site_force_constant_N_per_m": {"Cu": 72, "Sb": 81, "Te": 107}, "rms_displacement_along_one_axis_at_298_K_Å": null, "rms_displacement_along_one_axis_at_0_K_Å": null, "rms_displacement_by_axis_at_298_K_Å": null}, "measured": ["Measured on CuSbTe2 (phase not stated): Debye temperature 175 K."], "structure": {"cell": {"a": 6.811, "b": 4.259, "c": 15.766}, "sites": [["Cu", "4c", 0.2373, 0.25, 0.1723], ["Sb", "4c", 0.2788, 0.25, 0.9442], ["Te", "4c", 0.1106, 0.25, 0.3253], ["Te", "4c", 0.3765, 0.25, 0.5979]], "relaxed_in": "r²SCAN+rVV10", "starting_structure": "a calculated one from the Alexandria database"}, "ground_state": {"method": "r²SCAN+rVV10", "program": "dft", "energy_above_hull_meV_per_atom": 22, "magnetic_order": "none"}, "notes_on_the_results": {"notes": ["No mode is imaginary at the wavevectors that were calculated. Between them the interpolation dips to 15i cm⁻¹ in a few modes, which is probably its own error. Calculated directly at q = (0, 1/5, 0), where it gave 15i, the lowest mode is 27 cm⁻¹.", "The optical frequencies at Γ are without the shift of the longitudinal modes, which takes none above the highest.", "The zone's boundary is listed only where a wave doubles the cell. The softest mode there has 47% of its kinetic energy on Te and 46% on Sb, and moves the atoms mostly along b. Sb moves furthest.", "The spectrum has no gap wider than 6 cm⁻¹.", "The displacements are unsettled and may be far off, and the sums at 50 to 200 K are less sure than the rest, since they rest on the longest waves, which the interpolation makes too soft.", "The remaining notes are on the crystal's structure and ground state.", "Learned potentials relaxed some other structures of this formula and put them higher, and DFT didn't calculate them, so one may still be lower."]}, "run_times": {"this_property": ["r²SCAN+rVV10 single point, 73 runs: from 17 s (16 atoms, 150 k-points) to 13 min (80 atoms, 30 k-points) on 16 vCPUs, summing to 2.5 h.", "r²SCAN DFPT permittivity and Born charges with their ground state (16 atoms, 84 k-points, 504-point k-mesh for the density and further k-points of its own for the field's response): 8.9 min on 16 vCPUs (Intel Xeon).", "phonopy, phonon spectrum and thermal properties from given force constants (16 atoms): 4 s on 4 vCPUs (AMD EPYC).", "phonopy, phonon density of states from given force constants (16 atoms): 3 s on 4 vCPUs (AMD EPYC).", "phonopy, phonon dispersion from given force constants (16 atoms): 2 s on 4 vCPUs (AMD EPYC).", "Together these used 43 vCPU-hours."]}}